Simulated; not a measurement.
{"formula": "Ca3CuZn2", "space_group": "Pnma", "property": "relaxed structure and formation energy", "method": {"name": "r²SCAN", "program": "dft", "known_error": "On alloys and other crystals with few anions or none in our tests, it missed measured formation enthalpies by 0.05 eV per atom and volumes by 1.5% on average. Its competing phases and elements may have used any of our builds. Put on one zero, their energies agreed within 0.13 meV per atom in nine of ten, but about one magnetic run in fifty ended in another state."}, "notes": ["A learned potential took the relaxation's first steps, and DFT finished it. No distortion of lower symmetry was looked for, except any that an order of spins or orbitals brings, so the crystal may be unstable against one.", "The hull is built from a list of measured and predicted phases of these elements, in the same method. Most of those were relaxed by a learned potential and then loosely by DFT, which in a few left the potential's cell as it was.", "In our tests the cohesive energies of 22 transition metals missed by 0.4 eV per atom on average, and a compound carries its elements' errors in proportion.", "The states at the Fermi level are averaged over about 0.1 eV.", "A label such as Ca1 counts that element's sites, in the structure's order.", "The formation energy is relative to fcc Ca, fcc Cu and hcp Zn.", "Our list of phases has no other structure of this formula, so none was compared."], "values": {"formation_energy_eV_per_atom": -0.197, "energy_above_hull_meV_per_atom": 7, "cohesive_energy_eV_per_atom": 2.38, "band_gap_eV": 0.0, "states_at_fermi_level_per_eV_per_atom": 0.65, "unenhanced_sommerfeld_coefficient_mJ_per_K2_per_mol_of_atoms": 1.54, "density_g_per_cm3": 3.38, "volume_Å3_per_atom": 25.74, "magnetic_order": "none", "dimensions_of_bonding": 3, "is_polar": false, "nearest_neighbours_Å": {"Cu–Zn": 2.52, "Ca–Cu": 3.0}, "neighbours": {"Ca1": "1 Cu at 3.08 Å, 5 Zn (2 at 3.14, 2 at 3.21 and 1 at 3.42 Å) and 7 Ca at 3.91 to 4.11 Å", "Ca2": "2 Cu at 3.02 Å, 5 Zn (4 at 3.08 to 3.22 and 1 at 3.81 Å) and 5 Ca (1 at 3.74, 2 at 3.79 and 2 at 3.95 Å)", "Ca3": "3 Cu (1 at 3.00 and 2 at 3.12 Å), 5 Zn (1 at 3.11, 2 at 3.14 and 2 at 3.16 Å) and 5 Ca (1 at 3.74, 2 at 3.78 and 2 at 3.79 Å)", "Cu": "3 Zn at 2.52 Å and 6 Ca at 3.00 to 3.12 Å", "Zn1": "1 Cu at 2.52 Å and 8 Ca at 3.14 to 3.81 Å", "Zn2": "2 Cu at 2.52 Å (117° apart) and 7 Ca at 3.08 to 3.22 Å"}, "lowest_mixture_of_other_formulas": [{"formula": "CaZn", "space_group": "Pnma", "share_of_atoms": 0.444, "formation_energy_eV_per_atom": -0.252, "structure_is_by_analogy": true}, {"formula": "Ca3Cu2Zn2", "space_group": "Pbcm", "share_of_atoms": 0.389, "formation_energy_eV_per_atom": -0.201, "structure_is_by_analogy": true}, {"formula": "Ca2Cu", "space_group": "Pnma", "share_of_atoms": 0.167, "formation_energy_eV_per_atom": -0.084, "structure_is_from": "the Materials Project"}], "energy_above_that_mixture_meV_per_atom": 7}, "structure": {"cell": {"a": 11.982, "b": 4.29, "c": 12.016}, "sites": [["Ca", "4c", 0.0544, 0.25, 0.1247], ["Ca", "4c", 0.2122, 0.25, 0.8002], ["Ca", "4c", 0.3847, 0.25, 0.0592], ["Cu", "4c", 0.125, 0.25, 0.371], ["Zn", "4c", 0.295, 0.25, 0.4944], ["Zn", "4c", 0.4688, 0.25, 0.8143]], "relaxed_in": "r²SCAN", "before_relaxation": {"source": "a calculated one from the Alexandria database", "space_group": "Pnma", "cell": {"a": 11.965, "b": 4.427, "c": 11.838}, "sites": [["Ca", "4c", 0.0513, 0.25, 0.1258], ["Ca", "4c", 0.2149, 0.25, 0.8006], ["Ca", "4c", 0.3839, 0.25, 0.0608], ["Cu", "4c", 0.1244, 0.25, 0.3724], ["Zn", "4c", 0.297, 0.25, 0.5], ["Zn", "4c", 0.472, 0.25, 0.8138]]}}, "notes_on_the_results": {"notes": ["The relaxed crystal is itself among the listed phases, one from Alexandria.", "No lower state came from starting with parallel or opposed spins."]}, "run_times": {"relaxation_and_ground_state": ["The learned potential PET-MAD, first guess at the structure, which DFT may not use (24 atoms): 18 s on 4 vCPUs (AMD EPYC).", "r²SCAN single point, 14 runs: from 41 s (24 atoms, 72 k-points, light settings) to 6.1 min (48 atoms, 36 k-points, spin-polarised, light settings) on 4 vCPUs (Intel Xeon), summing to 40 min.", "r²SCAN relaxation (24 atoms, 84 k-points, 4 steps): 2.9 min on 4 vCPUs (Intel Xeon Platinum 8124M).", "r²SCAN single point with band energies (24 atoms, 84 k-points, bands at 74 k-points): 2.6 min on 4 vCPUs (Intel Xeon 6975P-C).", "Together these used 3.0 vCPU-hours."]}}